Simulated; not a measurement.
{"material": "Pd2HfAl", "structure_type": "Heusler", "space_group": "Fm-3m (225)", "method": "Plane-wave PAW DFT, on a perfect, fully ordered crystal. r²SCAN, PBEsol and RPBE each relaxed it at 0 K within its space group, and searched its primitive cell for a lower electronic or magnetic state. Each keeps its own lattice. The main method is r²SCAN, whose lattice and moments any further method takes, with no such search. Spin–orbit coupling is left out unless it's named. The linearised Boltzmann equation was solved with harmonic phonons and their couplings from density-functional perturbation theory. It leaves out thermal expansion, anharmonicity, defects, and scattering by other electrons or by spins. A mean resistivity is that of the mean conductivity. A mean free path is the Fermi surface's ρλ over the resistivity, unless it's weighted by the current.", "lab_check": "This method missed its lab check. At room temperature the main method differed from the measured phonon-limited resistivities of 10 compounds by a factor of 1.6 on average (7 too low). Studies of one compound can differ by 70%. It differed from 16 less certain values, most of which include defects' resistance, by a factor of 1.9 on average (15 too low).", "conventional_cell_by_method": {"r²SCAN": {"a_A": 6.3861}, "PBEsol": {"a_A": 6.355}, "RPBE": {"a_A": 6.479}}, "primitive_cell_in_r²SCAN": {"vectors_A": [[0.0, 3.193, 3.193], [3.193, 0.0, 3.193], [3.193, 3.193, 0.0]], "fractional_sites": [["Hf", 0.5, 0.5, 0.5], ["Al", 0.0, 0.0, 0.0], ["Pd", 0.25, 0.25, 0.25], ["Pd", 0.75, 0.75, 0.75]]}, "doubts": ["Some of these results are doubtful; see the notes after them."], "no_result_at_295_K": {"r²SCAN": "Its harmonic phonons have imaginary modes, of up to 3.7i meV, beside which the resistivity has no converged value. With any such modes left out, the bulk's mean came to 105 µΩ cm at 295 K, which may be far off.", "PBEsol": "Its harmonic phonons have imaginary modes, of up to 4.5i meV, beside which the resistivity has no converged value. With any such modes left out, the bulk's mean came to 107 µΩ cm at 295 K, which may be far off.", "RPBE": "Its harmonic phonons have imaginary modes, of up to 2.9i meV, beside which the resistivity has no converged value. With any such modes left out, the bulk's mean came to 101 µΩ cm at 295 K, which may be far off.", "r²SCAN with spin–orbit coupling": "Its harmonic phonons have imaginary modes, of up to 3.5i meV, beside which the resistivity has no converged value. With any such modes left out, the bulk's mean came to 107 µΩ cm at 295 K, which may be far off."}, "no_result_at_373_K": {"r²SCAN": "Its harmonic phonons have imaginary modes, of up to 3.5i meV, beside which the resistivity has no converged value. With any such modes left out, the bulk's mean came to 133 µΩ cm at 373 K, which may be far off.", "PBEsol": "Its harmonic phonons have imaginary modes, of up to 4.4i meV, beside which the resistivity has no converged value. With any such modes left out, the bulk's mean came to 136 µΩ cm at 373 K, which may be far off.", "RPBE": "Its harmonic phonons have imaginary modes, of up to 2.7i meV, beside which the resistivity has no converged value. With any such modes left out, the bulk's mean came to 126 µΩ cm at 373 K, which may be far off.", "r²SCAN with spin–orbit coupling": "Its harmonic phonons have imaginary modes, of up to 3.4i meV, beside which the resistivity has no converged value. With any such modes left out, the bulk's mean came to 136 µΩ cm at 373 K, which may be far off."}, "no_result_at_673_K": {"r²SCAN": "Its harmonic phonons have imaginary modes, of up to 3i meV, beside which the resistivity has no converged value. With any such modes left out, the bulk's mean came to 230 µΩ cm at 673 K, which may be far off.", "PBEsol": "Its harmonic phonons have imaginary modes, of up to 4i meV, beside which the resistivity has no converged value. With any such modes left out, the bulk's mean came to 232 µΩ cm at 673 K, which may be far off.", "RPBE": "Its harmonic phonons have imaginary modes, of up to 2.1i meV, beside which the resistivity has no converged value. With any such modes left out, the bulk's mean came to 211 µΩ cm at 673 K, which may be far off.", "r²SCAN with spin–orbit coupling": "Its harmonic phonons have imaginary modes, of up to 2.9i meV, beside which the resistivity has no converged value. With any such modes left out, the bulk's mean came to 224 µΩ cm at 673 K, which may be far off."}, "notes_on_the_results": {"doubts": ["Its lattice has imaginary harmonic phonons at 295 K in r²SCAN, PBEsol, RPBE and r²SCAN with spin–orbit coupling, of up to 4.5i meV. Whether the real crystal keeps this structure wasn't calculated."]}, "run_times": ["r²SCAN relaxation of the crystal, with a search for lower electronic states, in the DFT code (4 atoms): 40 s on 32 vCPUs (AMD EPYC).", "PBEsol relaxation of the crystal, with a search for lower electronic states, in the DFT code (4 atoms): 30 s on 32 vCPUs (AMD EPYC).", "RPBE relaxation of the crystal, with a search for lower electronic states, in the DFT code (4 atoms): 21 s on 32 vCPUs (AMD EPYC).", "r²SCAN phonons and phonon-limited resistivity, in the DFT code, 3 runs (4 atoms): 411 to 1,733 s each on 32 vCPUs (AMD EPYC).", "PBEsol phonons and phonon-limited resistivity, in the DFT code, 2 runs (4 atoms): 308 to 389 s each on 32 vCPUs (AMD EPYC).", "RPBE phonons and phonon-limited resistivity, in the DFT code, 2 runs (4 atoms): 317 to 330 s each on 32 vCPUs (AMD EPYC).", "r²SCAN with spin–orbit coupling phonons and phonon-limited resistivity, in the DFT code, 2 runs (4 atoms): 1,133 to 2,160 s each on 32 vCPUs (AMD EPYC)."]}